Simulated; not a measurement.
{"formula": "Ba2Pb3O8", "space_group": "C2/m", "property": "refractive index and optical absorption", "method": {"name": "r²SCAN by independent particles, moved to HSE06's gap, without excitons, local fields, phonons or spin–orbit coupling", "program": "dft", "known_error": "In our tests on 54 crystals with direct gaps over 1.2 eV, it missed the refractive index measured below the gap by 3% on average, while Abbe numbers were about a quarter too high, and absorption near the edge was often only half the measured."}, "notes": ["If p, d or f levels of Pb form a band edge, spin–orbit coupling mixes them, which can brighten a weak or forbidden transition, though not one that parity forbids, and can shrink the spread between polarisations.", "The onsets share the error of HSE06's gap. In our tests on 150 semiconductors to which it gave 1 to 4 eV, HSE06 missed the measured gap by 0.3 eV on average, and was up to about 1 eV too narrow in ionic ones.", "The remaining notes are on the crystal's structure and ground state.", "The gap in r²SCAN is typically 20 to 30% too narrow, by our tests."], "values": {"refractive_index_at_long_wavelengths": 2.05, "electronic_permittivity": 4.19, "refractive_index_at_589_nm": 2.14, "refractive_index_at_589_nm_by_polarisation": {"at 4° from a": 2.1, "nearly perpendicular to the ab plane": 2.16, "along b": 2.17}, "birefringence_at_long_wavelengths": 0.06, "birefringence_at_589_nm": 0.063, "abbe_number": null, "onset_of_direct_absorption_at_1_per_μm_eV": 2.87, "onset_above_band_gap_eV": 0.41, "onset_of_direct_absorption_at_10_per_μm_eV": 3.45, "direct_absorption_at_589_nm_per_μm": 0, "efficiency_of_an_ideal_solar_cell_0.5_μm_thick_by_direct_absorption_percent": 5.3}, "structure": {"cell": {"a": 12.706, "b": 6.807, "c": 5.705, "beta": 110.6}, "sites": [["Ba", "4i", 0.2824, 0, 0.8349], ["Pb", "2a", 0, 0, 0], ["Pb", "4h", 0, 0.2601, 0.5], ["O", "4i", 0.0961, 0, 0.408], ["O", "4i", 0.3917, 0, 0.5236], ["O", "8j", 0.1002, 0.2168, 0.8908]], "relaxed_in": "r²SCAN", "starting_structure": "a calculated one from the Alexandria database"}, "ground_state": {"method": "r²SCAN", "program": "dft", "energy_above_hull_meV_per_atom": 2, "magnetic_order": "none"}, "notes_on_the_results": {"notes": ["Every transition is moved up by 0.79 eV, which makes the least direct gap 2.72 eV, as in HSE06. The band gap in HSE06 is 2.46 eV, and without phonons nothing is absorbed between the two.", "The transition across r²SCAN's least direct gap, at Γ, is forbidden or nearly so: its Kane energy 2|p|²/m is under 0.01 eV. The first transition at that point whose mean Kane energy is 1 eV or more lies 0.31 eV higher.", "Some polarisation reaches 1 per μm at 2.85 eV, and at 3.00 eV all of them do, a spread of 0.15 eV. The first polarisation lies along b and the last nearly perpendicular to the bc plane, 90° apart.", "Up to 10 eV, the mean ε₂, smoothed by 0.1 eV, has peaks of 2.5 at 4.9 eV, 4.5 at 7.0 eV and 5.1 at 8.1 eV.", "The mean index rises by 0.0962 from 656 to 486 nm, for an Abbe number of 11.9, which doesn't count, since the crystal absorbs at or near those wavelengths.", "Sunlight (AM1.5G) offers 6.7 mA/cm² above the band gap of 2.46 eV, of which a film 500 nm thick on a mirror, with no reflection at its front, absorbs 2.7 by direct transitions. With only the radiative loss of a perfect absorber with that gap, a film's efficiency would be 5.3%."]}, "run_times": {"this_property": ["HSE06 single point with band energies (13 atoms, 48 k-points, bands at 4 k-points): 16 s on 16 vCPUs (AMD EPYC).", "r²SCAN single point with independent-particle optics (13 atoms, 75 k-points, 112 bands, k·p interpolation between the k-points): 42 s on 4 vCPUs (Intel Xeon 6975P-C).", "r²SCAN single point with independent-particle optics (13 atoms, 75 k-points, 1 k-point for the optics, 31 empty bands): 32 s on 4 vCPUs (Intel Xeon Platinum 8124M).", "Together these used 9.2 vCPU-minutes."]}}